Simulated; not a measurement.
{"formula": "Hf4PdAu", "space_group": "P4/mmm", "property": "orbital make-up of the electronic states", "method": {"name": "r²SCAN, with Löwdin's projections of the states", "program": "our DFT code", "known_error": "In our tests on 61 crystals, our DFT code and VASP agreed within 0.05 eV on a centre and 1 point on a share nine times in ten, but another choice of orbitals often changes a share by 10 to 60% of itself, and typically moves a centre by 0.1 eV, or by 0.3 for an early metal's d and 0.7 for a metal's p."}, "notes": ["Our DFT code projects the states on free atoms' orbitals, made orthogonal by Löwdin's method, and our own script averages over energy, so counts and shares are approximate.", "A shell's centre is the mean energy of the middle 80% of its filled states, over all its element's atoms, and its marks are the means around their 10% and 90% points. Its count includes its share of the bonds, so a formally empty shell has one too.", "Energies are from the Fermi level, and states are counted down to −12 eV, or −17 for Hf 5d. A shell may have gaps between its marks, so its centre is a mean and needn't be a level. Weight in a distant band can pull a mark far out, and the centre too.", "Densities of states are of both spins, and are converged to about 5%, except beside narrow peaks and in dips. Those at the Fermi level are averaged over about 0.1 eV, so beside a steep edge they take in its tail.", "The rest of the states lies in shells that aren't named, such as most elements' outer s, or in no orbital, as between the atoms. Most metals' empty p shells aren't projected on, so their neighbours' counts and shares take in part of that weight.", "These states are calculated without spin–orbit coupling, which would split Au 5d and Hf 5d."], "values": {"filled_shells": {"Hf 5d": {"electrons_per_atom": 3.0, "centre_eV": -1.9, "lower_mark_eV": -5.0, "upper_mark_eV": -0.5}, "Pd 4d": {"electrons_per_atom": 9.2, "centre_eV": -3.96, "lower_mark_eV": -4.9, "upper_mark_eV": -2.3}, "Au 5d": {"electrons_per_atom": 9.5, "centre_eV": -5.4, "lower_mark_eV": -6.2, "upper_mark_eV": -3.8}}, "states_at_the_fermi_level_per_eV_per_atom": 0.63, "mean_states_per_eV_per_atom_in_ranges_from_the_fermi_level": {"−1.5 to 0 eV": 0.96, "−0.3 to 0 eV": 0.51, "0 to 0.3 eV": 0.61, "0 to 1.5 eV": 0.73}, "shares_at_the_fermi_level_percent": {"Hf 5d": 67, "Pd 4d": 9, "Au 5d": 3, "the rest": 21}, "states_at_the_fermi_level_per_eV_per_atom_of_its_element": {"Hf 5d": 0.63, "Pd 4d": 0.33, "Au 5d": 0.11}}, "structure": {"cell": {"a": 3.247, "c": 11.259}, "sites": [["Hf", "2g", 0, 0, 0.3338], ["Hf", "2h", 0.5, 0.5, 0.1538], ["Pd", "1a", 0, 0, 0], ["Au", "1d", 0.5, 0.5, 0.5]], "relaxed_in": "r²SCAN", "starting_structure": "a calculated one from the Alexandria database"}, "ground_state": {"method": "r²SCAN", "program": "our DFT code", "energy_above_hull_meV_per_atom": 2, "magnetic_order": "none"}, "notes_on_the_results": {"notes": ["Within 1.5 eV of the Fermi level the density of states, per eV and atom and averaged over about 0.1 eV, is highest (1.78) at −0.95 eV. It stays above half of that from −1.48 to −0.68 eV. Within 1.5 eV of the Fermi level it is lowest (0.31) at +0.35 eV."]}, "run_times": {"this_property": ["Our DFT code, r²SCAN single point with density of states (6 atoms, 484 k-points, 2,400-point k-mesh for the density of states): 61 s on 4 vCPUs (AMD EPYC)."]}}